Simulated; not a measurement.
{"formula": "EuZnCl4", "space_group": "I4_1/a", "property": "electric field gradients and quadrupole couplings", "method": {"name": "r²SCAN+rVV10", "program": "dft", "known_error": "In our tests on 74 crystals, none a known magnet or with a U, 83 quadrupole couplings lay typically 10% from the measured ones, but small ones can be far off, and in four salts with nearly degenerate d orbitals Fe's Mössbauer splittings were mostly 1.6 to 3 times too large."}, "notes": ["The gradients are for atoms at rest. Vzz is the tensor's principal value of largest size. A coupling is the size of eQVzz/h, for the isotope's tabulated quadrupole moment Q (Stone, IAEA, INDC(NDS)-0833, 2021).", "Spin–orbit coupling is left out, which can move the gradients at and beside Eu. In our tests it moved some heavy elements' by next to nothing, and Bi's in Bi₂Se₃ by over half.", "We haven't compared a gradient at Eu with measurement, so the known error doesn't cover it.", "The gradients are those of the magnetic state, whose order, uneven filling of the orbitals or slight distortion can give a site a gradient or an asymmetry that the structure's symmetry forbids. Where it makes a site's atoms differ, the largest is given. An NQR line leaves out the hyperfine field of that order, which would split it.", "The remaining notes are on the crystal's structure and ground state.", "r²SCAN can make the volume of a compound of divalent Eu 5% too small.", "r²SCAN puts europium's filled 4f states too high, so the real gap may be much wider than r²SCAN's.", "r²SCAN+rVV10 can choose the wrong magnetic order, or give one to a crystal that really has none."], "caution": "The crystal's structure or ground state is in some doubt; see the notes after the results.", "structure": {"origin_choice": 2, "cell": {"a": 6.442, "c": 14.126}, "sites": [["Eu", "4a", 0, 0.25, 0.125], ["Zn", "4b", 0, 0.25, 0.625], ["Cl", "16f", 0.1592, 0.0092, 0.2923]], "relaxed_in": "r²SCAN+rVV10", "starting_structure": "a calculated one, made by putting other elements into a structure from the Materials Project or the Crystallography Open Database and relaxing it with the learned potential PET-OMat"}, "values": {"sites": {"Eu": {"Vzz_1e21_V_per_m2": -0.83, "asymmetry": 0.0, "isotope": "151Eu", "quadrupole_coupling_size_MHz": 18.1, "highest_NQR_line_MHz": 5.42}, "Zn": {"Vzz_1e21_V_per_m2": 2.49, "asymmetry": 0.0, "isotope": "67Zn", "quadrupole_coupling_size_MHz": 7.34, "highest_NQR_line_MHz": 2.2}, "Cl": {"Vzz_1e21_V_per_m2": 10.7, "asymmetry": 0.51, "Vzz_axis": "towards a neighbouring Zn", "isotope": "35Cl", "quadrupole_coupling_size_MHz": 21.2, "highest_NQR_line_MHz": 11.0}}}, "ground_state": {"method": "r²SCAN+rVV10", "program": "dft", "energy_above_hull_meV_per_atom": 9, "magnetic_order": "ferromagnetic", "kind_of_order_is_decided_in_this_method": false}, "notes_on_the_results": {"notes": ["By Löwdin's projections, Cl's p orbital along the axis of Vzz holds 1.78 electrons, and the two across it 1.89 each on average. These counts move charge from anions to cations, so they compare only between sites with like neighbours, and to about 0.03 electron. In our tests an imbalance of under 0.2 electron followed the gradient poorly.", "The remaining notes are on the crystal's structure and ground state.", "The magnetic order is undecided, since the lowest states are too close to rank with confidence."]}, "run_times": {"this_property": ["r²SCAN+rVV10 single point with electric field gradients (12 atoms, 128 k-points, spin-polarised): 34 s on 16 vCPUs (Intel Xeon).", "r²SCAN+rVV10 single point (12 atoms, 128 k-points, spin-polarised): 35 s on 16 vCPUs (Intel Xeon).", "Together these used 18 vCPU-minutes."]}}